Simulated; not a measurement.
{"material": "amorphous SiO₂/largely crystalline HfO₂ with an oxide layer of 75% C and 25% Ag", "family": "dipole layers between amorphous silica and largely crystalline hafnia", "design": {"dopant": "C", "codopant": "Ag", "share": 25}, "added_cations_1e14_per_cm2": {"Ag": 1.81, "C": 5.44}, "method": "Learned potentials made this structure. NEP89 quenched the two films, and PET-MAD relaxed them, and then, with every mass set to 25 u, melted the middle of the stack at 5000 K, held it at 3200 K for 4.5 ps, cooled it to 1400 K in 9 ps and then to 100 K, and relaxed it. r²SCAN at 500 eV (PAW, Γ point, dipole correction) then relaxed it for up to 12 steps, towards 0.12 eV/Å. Atoms tagged 0 stayed where the potentials put them, and those tagged 2 moved as one body. The undoped stacks' and crystalline oxides' values were calculated beforehand in the DFT code, with the same PAW files. A threshold shift is the vacuum step of a blank, which is the same stack with a layer of HfO₂, less this stack's. In trials with C alone, no chain of bonds joined the silica to the hafnia in 12 of 16 cells. The shift of such a cell is that of two separate faces with the oxide between them, and not of a bonded gate stack. About half of the carbon was free CO₂.", "check_against_measurements": "This method missed its check: for six elements, differences between mean shifts were 0.32 V off, where 0.25 was allowed and predicting no change gives 0.44. That supports a large change's direction, and not its size. The other quantities are unchecked. No measured shift was compared for Ag. No measured shift was compared for C.", "limits": "There is no silicon channel, gate metal or fixed charge, and the layer was put at the interface by hand. The potentials have no explicit long-range electrostatics. PET-MAD's energies favour large dipoles more than r²SCAN's do, so it probably exaggerates differences between layers. The slab's free faces can set its gap. The melt's height is fixed by an assumed volume for each oxide, which the added thickness mostly repeats.", "note": "This is one small glass. Its step scatters from glass to glass by 0.6 to 1.2 V, depending on the layer, so only the mean of many is a prediction. A state's shares are as the DFT code divides it among the atoms, and another division would give other shares.", "zero_of_the_shifts": "The blank only adds HfO₂ to HfO₂, which should shift nothing, yet its vacuum step lies 0.26 ± 0.05 V from that of the stack with no layer, for an unknown cause. So the zero of these shifts is unsure by about that much, and those from the blank were mostly more negative than the measured ones.", "threshold_shift_of_all_cells_V": {"mean": -0.97, "standard_error": 0.121, "cells": 117, "mean_from_the_stack_with_no_layer": -0.696}, "r2SCAN": {"vacuum_step_hafnia_less_silica_eV": 0.687, "slab_gap_eV": 3.145, "highest_filled_state_shares": {"O": 0.94, "Si": 0.0, "Hf": 0.05, "C": 0.0, "Ag": 0.0}, "lowest_empty_state_shares": {"O": 0.63, "Si": 0.24, "Hf": 0.01, "C": 0.03, "Ag": 0.09}, "threshold_shift_V": -1.694, "largest_force_left_eV_per_angstrom": 0.462, "dopants": {"Ag": {"effective_coordination_number": 4.61, "oxygen_bond_angstrom": 2.454, "share_of_its_oxygens_on_Si": 0.3, "share_of_its_oxygens_on_Hf": 0.3}, "C": {"effective_coordination_number": 2.27, "oxygen_bond_angstrom": 1.199, "share_of_its_oxygens_on_Si": 0.14, "share_of_its_oxygens_on_Hf": 0.14}}, "Si_O_Si_bridges": 47, "oxygens_on_one_Si": 2, "O_O_bonds": 0}, "structure_from_the_learned_potentials": {"cell_angstrom": [10.5, 10.5, 30.0], "elements": "O Si O Si O O O O O O Si O Si O O O O Si O Si O O O Si O O Si O O O O Si Si Si O O Si O Si O O O O O O O Si Si Si O Si O Si Si O Si O O O O Si O Si Si O O O O O O Si O O Hf O O Hf Hf Hf Hf O Hf O O Hf O Hf Hf Hf Hf O Hf O O O Hf O O Hf Hf O O O O O O O O O O O Hf Hf O O O O O Hf O Hf Hf O Hf Hf O O O Hf O O O O O O O Hf O O O O O O O O O O C C O O Ag O C O Ag O O C O O C C O O", "tags": "011100111010010010100100011001100000111000110001110100000111101111111011211212222112122221111221122112222122121211212221211211122221121111121211111111111111111111111", "positions_angstrom": [[3.092, 1.121, 7.699], [0.96, 9.154, 10.466], [5.456, 6.034, 9.527], [7.593, 8.425, 11.234], [2.183, 6.984, 5.907], [3.866, 6.94, 7.948], [1.898, 2.05, 9.95], [10.203, 8.439, 9.709], [2.36, 1.041, 12.499], [9.058, 6.115, 8.617], [1.433, 10.299, 13.066], [5.565, 9.463, 7.54], [1.804, 0.98, 8.664], [0.068, 5.976, 10.655], [3.583, 2.873, 5.885], [0.832, 9.074, 6.546], [9.466, 3.252, 10.391], [8.568, 6.41, 7.106], [1.832, 10.054, 9.466], [7.041, 9.083, 8.102], [3.903, 4.361, 8.182], [1.907, 7.97, 11.066], [1.005, 6.893, 8.219], [4.42, 4.039, 6.667], [9.868, 6.897, 6.217], [6.268, 1.522, 12.992], [7.519, 1.125, 11.95], [9.535, 0.22, 5.538], [8.294, 2.97, 8.167], [0.69, 2.998, 12.212], [7.583, 9.963, 11.913], [8.001, 0.454, 6.071], [0.483, 0.132, 6.273], [3.167, 1.306, 6.094], [6.786, 10.088, 5.333], [8.024, 4.979, 6.484], [3.536, 5.077, 11.817], [8.892, 7.603, 11.834], [9.842, 6.287, 12.083], [7.524, 7.674, 7.348], [7.779, 2.079, 5.892], [0.487, 0.898, 7.719], [7.28, 8.812, 9.681], [0.485, 6.844, 13.093], [7.997, 10.326, 7.6], [5.934, 3.531, 6.874], [3.774, 6.914, 6.304], [7.983, 3.148, 9.78], [2.007, 2.356, 11.551], [2.202, 8.884, 13.41], [7.532, 3.424, 6.816], [5.15, 5.039, 11.943], [3.947, 5.738, 9.055], [5.308, 9.598, 5.943], [4.627, 8.132, 5.592], [0.841, 7.464, 6.695], [4.285, 0.281, 5.526], [7.256, 1.809, 10.468], [4.099, 10.431, 15.098], [0.447, 10.0, 11.784], [9.636, 3.296, 11.997], [4.343, 5.45, 5.84], [10.33, 6.838, 9.319], [6.213, 5.68, 10.884], [7.238, 4.492, 10.405], [2.962, 6.232, 12.816], [3.096, 3.51, 12.017], [3.017, 5.527, 10.34], [8.764, 2.019, 12.551], [1.712, 0.873, 5.461], [1.916, 7.471, 12.623], [7.433, 1.49, 14.919], [3.76, 3.096, 22.661], [4.723, 2.703, 16.737], [2.803, 2.202, 16.64], [8.96, 8.343, 24.615], [3.723, 6.508, 20.432], [10.257, 3.092, 24.243], [2.346, 8.344, 23.142], [5.009, 3.092, 24.245], [6.481, 10.092, 22.853], [6.534, 4.977, 19.278], [5.025, 4.652, 20.532], [9.01, 6.591, 22.657], [9.334, 10.057, 20.567], [8.96, 1.345, 24.615], [10.257, 6.591, 24.243], [10.258, 10.091, 24.244], [7.594, 1.342, 23.14], [9.352, 6.506, 20.39], [0.665, 0.149, 14.472], [3.716, 3.097, 20.626], [1.342, 4.906, 16.584], [9.009, 10.091, 22.658], [3.711, 8.345, 24.618], [1.237, 4.868, 19.23], [2.499, 0.148, 18.805], [3.711, 4.849, 24.619], [2.345, 4.845, 23.144], [3.588, 10.25, 20.397], [5.449, 2.529, 14.79], [0.902, 4.842, 24.665], [3.711, 1.345, 24.618], [8.961, 4.844, 24.616], [1.232, 6.594, 22.854], [7.681, 8.324, 21.01], [9.011, 3.092, 22.657], [6.154, 8.341, 24.663], [5.518, 4.196, 17.702], [6.482, 3.092, 22.854], [4.676, 5.283, 15.079], [5.008, 10.091, 24.244], [1.433, 1.678, 18.2], [10.456, 6.263, 18.799], [6.153, 1.342, 24.666], [5.02, 1.613, 20.33], [1.232, 3.092, 22.856], [1.232, 10.094, 22.855], [7.595, 4.842, 23.14], [7.914, 1.295, 20.996], [2.344, 1.344, 23.144], [6.829, 8.312, 19.288], [10.229, 8.35, 20.54], [7.594, 8.343, 23.14], [6.624, 1.081, 19.309], [10.373, 4.679, 20.781], [2.488, 4.845, 21.044], [3.76, 10.094, 22.66], [5.008, 6.592, 24.243], [6.481, 6.592, 22.853], [3.761, 6.595, 22.659], [5.425, 6.881, 19.426], [7.852, 6.566, 18.894], [0.903, 8.343, 24.667], [7.839, 4.807, 20.898], [0.273, 0.854, 16.551], [9.263, 2.991, 20.34], [2.97, 8.379, 20.918], [6.952, 5.472, 14.682], [0.903, 1.342, 24.667], [8.426, 8.214, 16.063], [6.153, 4.841, 24.665], [5.424, 9.744, 19.589], [2.616, 3.162, 18.965], [7.655, 2.98, 19.0], [9.708, 5.112, 15.7], [5.749, 1.293, 17.514], [9.581, 8.075, 16.061], [5.817, 5.386, 14.879], [6.569, 7.153, 11.523], [4.984, 8.742, 16.415], [8.373, 2.226, 16.898], [0.228, 7.934, 16.037], [4.534, 9.589, 15.762], [2.727, 6.151, 18.86], [2.625, 2.887, 14.478], [8.007, 10.024, 18.94], [0.015, 3.24, 18.595], [0.27, 5.02, 16.148], [0.305, 2.338, 14.886], [10.376, 1.151, 19.956], [0.404, 1.192, 15.318], [6.432, 1.839, 14.297], [9.277, 4.815, 12.56], [2.572, 1.394, 21.118]]}, "structure_after_r2SCAN": {"cell_angstrom": [10.5, 10.5, 30.0], "elements": "O Si O Si O O O O O O Si O Si O O O O Si O Si O O O Si O O Si O O O O Si Si Si O O Si O Si O O O O O O O Si Si Si O Si O Si Si O Si O O O O Si O Si Si O O O O O O Si O O Hf O O Hf Hf Hf Hf O Hf O O Hf O Hf Hf Hf Hf O Hf O O O Hf O O Hf Hf O O O O O O O O O O O Hf Hf O O O O O Hf O Hf Hf O Hf Hf O O O Hf O O O O O O O Hf O O O O O O O O O O C C O O Ag O C O Ag O O C O O C C O O", "tags": "011100111010010010100100011001100000111000110001110100000111101111111011211212222112122221111221122112222122121211212221211211122221121111121211111111111111111111111", "positions_angstrom": [[3.092, 1.121, 7.699], [0.999, 9.116, 10.412], [5.472, 5.987, 9.506], [7.63, 8.374, 11.212], [2.183, 6.984, 5.907], [3.866, 6.94, 7.948], [1.878, 2.032, 9.945], [10.208, 8.422, 9.69], [2.441, 0.974, 12.429], [9.058, 6.115, 8.617], [1.498, 10.245, 12.989], [5.565, 9.463, 7.54], [1.804, 0.98, 8.664], [0.097, 5.936, 10.633], [3.583, 2.873, 5.885], [0.832, 9.074, 6.546], [9.514, 3.239, 10.383], [8.568, 6.41, 7.106], [1.856, 10.021, 9.4], [7.041, 9.083, 8.102], [3.903, 4.361, 8.182], [1.936, 7.919, 11.0], [1.005, 6.893, 8.219], [4.42, 4.039, 6.667], [9.868, 6.897, 6.217], [6.146, 1.43, 12.714], [7.523, 1.06, 11.869], [9.535, 0.22, 5.538], [8.294, 2.97, 8.167], [0.686, 2.859, 12.273], [7.661, 9.902, 11.872], [8.001, 0.454, 6.071], [0.483, 0.132, 6.273], [3.167, 1.306, 6.094], [6.786, 10.088, 5.333], [8.024, 4.979, 6.484], [3.555, 5.036, 11.796], [8.924, 7.538, 11.805], [9.892, 6.246, 12.072], [7.524, 7.674, 7.348], [7.779, 2.079, 5.892], [0.487, 0.898, 7.719], [7.274, 8.781, 9.667], [0.545, 6.826, 13.056], [7.997, 10.326, 7.6], [5.934, 3.531, 6.874], [3.774, 6.914, 6.304], [8.026, 3.111, 9.778], [2.026, 2.305, 11.555], [2.312, 8.86, 13.311], [7.532, 3.424, 6.816], [5.166, 4.982, 11.901], [3.947, 5.738, 9.055], [5.308, 9.598, 5.943], [4.627, 8.132, 5.592], [0.841, 7.464, 6.695], [4.285, 0.281, 5.526], [7.338, 1.726, 10.366], [5.304, 9.431, 14.969], [0.501, 9.964, 11.713], [9.652, 3.244, 11.997], [4.343, 5.45, 5.84], [10.335, 6.82, 9.321], [6.236, 5.632, 10.864], [7.268, 4.445, 10.4], [3.019, 6.212, 12.783], [3.07, 3.495, 11.977], [3.022, 5.512, 10.329], [8.715, 2.008, 12.502], [1.712, 0.873, 5.461], [1.979, 7.446, 12.574], [7.312, 1.176, 14.594], [4.293, 2.579, 22.198], [4.803, 2.258, 16.715], [2.942, 1.544, 16.187], [9.493, 7.826, 24.152], [4.272, 5.982, 19.967], [10.79, 2.574, 23.781], [2.879, 7.827, 22.68], [5.542, 2.575, 23.782], [7.014, 9.575, 22.39], [7.068, 4.495, 18.81], [5.58, 4.141, 20.076], [9.542, 6.074, 22.195], [9.832, 9.539, 20.117], [9.493, 0.828, 24.152], [10.79, 6.074, 23.78], [10.791, 9.574, 23.781], [8.127, 0.825, 22.677], [9.859, 6.044, 19.964], [0.616, 0.048, 14.288], [4.319, 2.561, 20.201], [1.426, 4.532, 16.054], [9.542, 9.574, 22.195], [4.244, 7.828, 24.156], [1.763, 4.397, 18.822], [3.081, -0.457, 18.363], [4.244, 4.332, 24.157], [2.878, 4.328, 22.681], [4.147, 9.713, 19.976], [5.29, 2.172, 14.624], [1.434, 4.325, 24.203], [4.244, 0.828, 24.155], [9.493, 4.327, 24.153], [1.765, 6.077, 22.392], [8.237, 7.798, 20.529], [9.544, 2.575, 22.194], [6.687, 7.824, 24.201], [6.028, 3.752, 17.238], [7.015, 2.574, 22.392], [4.281, 4.844, 15.138], [5.541, 9.574, 23.782], [1.909, 1.062, 17.935], [10.996, 5.77, 18.351], [6.686, 0.825, 24.203], [5.61, 1.052, 20.082], [1.764, 2.575, 22.393], [1.765, 9.577, 22.392], [8.128, 4.325, 22.677], [8.453, 0.813, 20.549], [2.877, 0.826, 22.681], [7.356, 7.815, 18.783], [10.78, 7.859, 20.076], [8.127, 7.826, 22.678], [7.131, 0.579, 18.906], [10.897, 4.249, 20.38], [3.035, 4.288, 20.562], [4.293, 9.576, 22.197], [5.541, 6.074, 23.781], [7.014, 6.075, 22.39], [4.293, 6.078, 22.197], [5.963, 6.38, 18.973], [8.394, 6.063, 18.438], [1.435, 7.825, 24.205], [8.379, 4.295, 20.442], [0.5, 0.334, 16.48], [9.777, 2.534, 19.945], [3.527, 7.842, 20.462], [6.486, 5.485, 14.813], [1.435, 0.824, 24.205], [9.562, 8.027, 16.164], [6.686, 4.324, 24.203], [5.964, 9.232, 19.17], [3.411, 2.583, 18.373], [8.165, 2.496, 18.582], [9.649, 4.93, 15.783], [6.001, 0.873, 17.254], [10.713, 7.876, 16.093], [5.394, 5.152, 14.996], [6.603, 7.102, 11.492], [6.514, 8.18, 16.508], [8.351, 2.28, 16.332], [1.356, 7.715, 15.986], [5.897, 8.837, 15.758], [3.301, 5.604, 18.369], [2.461, 2.815, 14.495], [8.502, 9.557, 18.504], [0.663, 2.743, 18.303], [0.278, 4.75, 15.971], [-0.009, 2.017, 15.102], [10.898, 0.615, 19.542], [0.363, 0.867, 15.348], [6.275, 1.585, 14.062], [9.35, 4.773, 12.566], [3.072, 0.914, 20.604]]}, "run_times": ["melt and quench of 2 cells with the learned potential PET-MAD, 64 runs (165 atoms): 2,186 to 5,695 s each on 4 vCPUs (AMD EPYC, Intel Xeon).", "r²SCAN relaxation, 126 runs (165 atoms): 220 to 1,682 s each on 16 vCPUs (AMD EPYC, Intel Xeon).", "HSE06 single point, 4 runs (165 atoms): 579 to 944 s each on 16 vCPUs (AMD EPYC, Intel Xeon)."]}